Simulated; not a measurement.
{"material": "amorphous SiO₂/largely crystalline HfO₂ with an oxide layer of Hg, at 10.9×10¹⁴ cations/cm²", "family": "thinner and thicker dipole layers between amorphous silica and largely crystalline hafnia", "design": {"dopant": "Hg", "codopant": null, "share": 50, "cations": 12}, "added_cations_1e14_per_cm2": {"Hg": 10.88}, "method": "Learned potentials made this structure. NEP89 quenched the two films, and PET-MAD relaxed them, and then, with every mass set to 25 u, melted the middle of the stack at 5000 K, held it at 3200 K for 4.5 ps, cooled it to 1400 K in 9 ps and then to 100 K, and relaxed it. r²SCAN at 500 eV (PAW, Γ point, dipole correction) then relaxed it for up to 12 steps, towards 0.12 eV/Å. Atoms tagged 0 stayed where the potentials put them, and those tagged 2 moved as one body. The undoped stacks' and crystalline oxides' values were calculated beforehand in the DFT code, with the same PAW files. A threshold shift is the vacuum step of a blank, which is the same stack with a layer of HfO₂, less this stack's. The blank's layer has as many cations as this one. What HSE06 adds to the blank is taken from a blank with eight. No cell was tested for whether bonds still join the silica to the hafnia.", "check_against_measurements": "At this dose the method failed its check. With La, Al and Y, mean shifts from the blank were 0.37 V off, where predicting no shift gives 0.29, though the three came out in the measured order. From the stack with no layer, which wasn't the check's zero, they were 0.20 V off. The measured values were interpolated or scaled from other doses, and the other elements and quantities are unchecked at this one. No measured shift was compared for Hg.", "limits": "There is no silicon channel, gate metal or fixed charge, and the layer was put at the interface by hand. The potentials have no explicit long-range electrostatics. PET-MAD's energies favour large dipoles more than r²SCAN's do, so it probably exaggerates differences between layers. The slab's free faces can set its gap. The melt's height is fixed by an assumed volume for each oxide, which the added thickness mostly repeats.", "note": "This is one small glass. Its step scatters from glass to glass by 0.6 to 1.2 V, depending on the layer, so only the mean of many is a prediction. A state's shares are as the DFT code divides it among the atoms, and another division would give other shares.", "zero_of_the_shifts": "The blank only adds HfO₂ to HfO₂, which should shift nothing, yet its vacuum step lies 0.41 ± 0.05 V from that of the stack with no layer, for an unknown cause. So the zero of these shifts is unsure by about that much, and those from the blank were mostly more negative than the measured ones.", "left_out_of_the_mean_because": "the gap was under 0.2 eV", "r2SCAN": {"vacuum_step_hafnia_less_silica_eV": -1.317, "slab_gap_eV": 0.017, "highest_filled_state_shares": {"Si": 0.02, "O": 0.8, "Hf": 0.01, "Hg": 0.18}, "lowest_empty_state_shares": {"Si": 0.0, "O": 0.87, "Hf": 0.03, "Hg": 0.1}, "threshold_shift_V": -0.307, "largest_force_left_eV_per_angstrom": 0.047, "dopants": {"Hg": {"effective_coordination_number": 2.31, "oxygen_bond_angstrom": 2.096, "share_of_its_oxygens_on_Si": 0.44, "share_of_its_oxygens_on_Hf": 0.39}}, "Si_O_Si_bridges": 44, "oxygens_on_one_Si": 8, "O_O_bonds": 0}, "structure_from_the_learned_potentials": {"cell_angstrom": [10.5, 10.5, 30.0], "elements": "Si Si O O O O Si Si O Si Si Si O O Si O O O O O Si Si Si O Si Si O O Si Si O Si O O O O O Si Si O O O O O O O O O O O Si O Si O O O Si O O O Si O O O O O O O O Si Si O O O O O Hf Hf Hf O O O Hf O O O O O Hf O Hf O Hf O O O O Hf O O Hf O Hf Hf Hf O O Hf Hf O Hf O O O O O Hf O O O O O Hf Hf Hf O Hf O Hf O O O O O O Hf O O O O O Hf O Hf Hg Hg Hg Hg O O O Hg Hg Hg O Hg O O Hg Hg O O O O Hg O O Hg", "tags": "111011101000100000101010100111110001000011100110010010100101111001100101112111111212122221212121122212221112112222121112212121122211112222221121111111111111111111111111", "positions_angstrom": [[0.234, 0.34, 10.766], [8.26, 0.88, 8.994], [1.949, 5.759, 9.412], [2.651, 1.291, 7.04], [5.141, 9.121, 12.513], [6.919, 10.261, 14.088], [3.621, 8.479, 12.418], [8.625, 1.405, 5.931], [8.673, 6.134, 11.102], [2.862, 2.906, 6.971], [1.826, 6.92, 8.324], [10.411, 3.842, 5.881], [3.702, 6.827, 12.381], [6.499, 3.457, 7.204], [7.624, 4.631, 7.248], [4.256, 3.054, 6.049], [7.015, 5.874, 6.424], [8.949, 10.359, 5.508], [7.67, 8.186, 12.583], [7.37, 8.236, 5.382], [6.428, 8.846, 13.43], [3.783, 0.12, 7.078], [2.824, 4.444, 9.769], [3.461, 9.398, 6.047], [7.481, 7.21, 11.302], [7.291, 8.768, 8.589], [8.755, 1.414, 7.574], [3.99, 1.854, 15.219], [7.14, 2.323, 11.369], [8.448, 4.701, 10.324], [8.067, 1.429, 12.395], [4.713, 5.685, 11.818], [2.096, 7.242, 5.177], [6.136, 8.044, 7.699], [7.091, 1.838, 5.445], [1.953, 3.603, 10.829], [9.135, 4.276, 6.794], [0.604, 6.722, 5.665], [6.324, 7.329, 6.235], [3.176, 3.6, 8.429], [0.221, 1.783, 11.486], [10.46, 9.628, 11.74], [7.635, 2.068, 9.85], [7.843, 4.937, 8.812], [9.776, 2.42, 5.299], [7.483, 8.094, 9.987], [1.578, 8.379, 8.965], [1.421, 3.504, 6.464], [3.222, 7.095, 7.5], [9.28, 0.706, 14.835], [3.409, 7.758, 6.022], [8.639, 8.682, 7.63], [7.933, 1.078, 13.984], [4.869, 7.239, 5.513], [6.084, 6.438, 11.428], [10.0, 7.893, 5.4], [8.78, 8.806, 5.981], [1.648, 0.282, 9.949], [7.026, 10.352, 8.836], [7.49, 3.921, 11.403], [0.44, 3.363, 11.363], [7.234, 2.419, 14.619], [9.911, 4.005, 10.265], [5.224, 0.85, 6.853], [3.758, 9.966, 8.539], [0.205, 3.909, 12.866], [4.179, 4.93, 10.49], [0.204, 5.249, 5.044], [0.657, 6.54, 7.282], [2.578, 9.518, 9.587], [5.748, 2.313, 6.332], [9.541, 0.239, 9.683], [0.903, 4.224, 19.326], [6.204, 2.514, 21.279], [7.902, 2.475, 24.95], [7.565, 9.512, 17.552], [7.48, 5.959, 19.729], [4.783, 4.22, 20.825], [4.78, 7.734, 20.789], [6.272, 0.722, 19.418], [3.481, 0.695, 19.186], [2.652, 5.98, 24.944], [10.054, 7.723, 20.786], [10.343, 2.478, 24.893], [2.25, 2.551, 17.431], [7.904, 5.974, 24.945], [2.645, 9.479, 24.948], [10.297, 7.73, 22.936], [9.048, 7.727, 24.523], [0.904, 7.711, 19.301], [6.461, 9.475, 23.423], [8.922, 2.441, 20.976], [9.049, 0.724, 24.525], [0.944, 5.977, 21.269], [7.574, 4.221, 23.134], [6.174, 5.628, 16.617], [7.294, 2.503, 17.457], [3.795, 0.726, 24.523], [5.048, 0.725, 22.939], [7.577, 0.722, 23.137], [2.262, 2.457, 19.486], [5.048, 7.724, 22.936], [3.796, 7.728, 24.52], [3.798, 4.227, 24.525], [10.109, 0.751, 20.771], [6.194, 9.422, 21.281], [2.696, 8.989, 13.601], [1.212, 5.98, 23.417], [7.452, 9.419, 19.568], [8.639, 7.62, 19.302], [6.462, 5.974, 23.422], [7.576, 7.726, 23.135], [5.048, 4.225, 22.94], [10.299, 0.726, 22.937], [0.969, 9.463, 21.253], [10.344, 5.979, 24.89], [2.204, 5.976, 19.613], [6.16, 7.669, 19.309], [0.956, 2.487, 21.269], [2.326, 7.73, 23.129], [2.327, 0.729, 23.132], [3.676, 5.992, 21.086], [6.461, 2.472, 23.423], [7.422, 2.541, 19.538], [1.209, 9.479, 23.418], [4.945, 4.553, 12.962], [4.815, 0.716, 20.786], [10.34, 9.479, 24.893], [1.212, 2.478, 23.42], [2.65, 2.479, 24.949], [0.982, 0.744, 19.349], [8.955, 9.523, 20.957], [8.923, 5.953, 21.163], [6.151, 4.281, 19.358], [5.086, 9.475, 24.891], [9.049, 4.223, 24.521], [5.092, 2.475, 24.897], [5.094, 5.979, 24.896], [7.897, 9.475, 24.956], [2.326, 4.228, 23.134], [3.425, 4.274, 19.283], [10.046, 4.2, 20.799], [10.298, 4.224, 22.935], [2.224, 9.487, 19.537], [6.738, 8.252, 16.325], [5.717, 5.16, 14.694], [5.584, 2.167, 16.506], [0.616, 3.694, 16.828], [3.223, 8.906, 10.908], [3.399, 7.704, 19.228], [1.916, 9.57, 17.387], [4.212, 5.647, 17.169], [0.362, 8.735, 13.457], [9.053, 0.657, 16.936], [0.06, 7.277, 14.923], [1.494, 7.692, 16.567], [3.678, 9.477, 21.023], [8.808, 0.784, 19.047], [0.165, 5.603, 13.836], [8.769, 3.502, 15.77], [8.646, 4.293, 19.257], [5.971, 7.734, 14.535], [6.209, 5.986, 21.318], [2.194, 5.791, 17.398], [2.804, 0.529, 16.317], [3.697, 2.455, 21.002], [5.583, 1.947, 11.527], [4.733, 1.83, 13.316]]}, "structure_after_r2SCAN": {"cell_angstrom": [10.5, 10.5, 30.0], "elements": "Si Si O O O O Si Si O Si Si Si O O Si O O O O O Si Si Si O Si Si O O Si Si O Si O O O O O Si Si O O O O O O O O O O O Si O Si O O O Si O O O Si O O O O O O O O Si Si O O O O O Hf Hf Hf O O O Hf O O O O O Hf O Hf O Hf O O O O Hf O O Hf O Hf Hf Hf O O Hf Hf O Hf O O O O O Hf O O O O O Hf Hf Hf O Hf O Hf O O O O O O Hf O O O O O Hf O Hf Hg Hg Hg Hg O O O Hg Hg Hg O Hg O O Hg Hg O O O O Hg O O Hg", "tags": "111011101000100000101010100111110001000011100110010010100101111001100101112111111212122221212121122212221112112222121112212121122211112222221121111111111111111111111111", "positions_angstrom": [[0.247, 0.345, 10.743], [8.269, 0.867, 8.99], [1.958, 5.766, 9.42], [2.651, 1.291, 7.04], [5.178, 9.111, 12.535], [6.964, 10.258, 14.1], [3.674, 8.469, 12.392], [8.625, 1.405, 5.931], [8.699, 6.14, 11.087], [2.862, 2.906, 6.971], [1.826, 6.92, 8.324], [10.411, 3.842, 5.881], [3.729, 6.824, 12.382], [6.499, 3.457, 7.204], [7.624, 4.631, 7.248], [4.256, 3.054, 6.049], [7.015, 5.874, 6.424], [8.949, 10.359, 5.508], [7.708, 8.178, 12.586], [7.37, 8.236, 5.382], [6.481, 8.845, 13.438], [3.783, 0.12, 7.078], [2.835, 4.448, 9.762], [3.461, 9.398, 6.047], [7.506, 7.207, 11.296], [7.291, 8.768, 8.589], [8.755, 1.414, 7.574], [4.013, 1.969, 15.277], [7.198, 2.324, 11.402], [8.47, 4.704, 10.312], [8.123, 1.454, 12.45], [4.738, 5.679, 11.806], [2.096, 7.242, 5.177], [6.136, 8.044, 7.699], [7.091, 1.838, 5.445], [1.977, 3.6, 10.828], [9.135, 4.276, 6.794], [0.604, 6.722, 5.665], [6.324, 7.329, 6.235], [3.176, 3.6, 8.429], [0.224, 1.78, 11.461], [10.474, 9.634, 11.744], [7.685, 2.046, 9.888], [7.843, 4.937, 8.812], [9.776, 2.42, 5.299], [7.482, 8.107, 9.996], [1.58, 8.374, 8.984], [1.421, 3.504, 6.464], [3.222, 7.095, 7.5], [9.315, 0.694, 14.888], [3.409, 7.758, 6.022], [8.639, 8.682, 7.63], [7.975, 1.084, 14.033], [4.869, 7.239, 5.513], [6.11, 6.436, 11.438], [10.0, 7.893, 5.4], [8.78, 8.806, 5.981], [1.674, 0.27, 9.974], [7.026, 10.352, 8.836], [7.533, 3.925, 11.414], [0.462, 3.358, 11.346], [7.256, 2.402, 14.685], [9.937, 4.012, 10.258], [5.224, 0.85, 6.853], [3.758, 9.966, 8.539], [0.24, 3.88, 12.862], [4.196, 4.932, 10.484], [0.204, 5.249, 5.044], [0.657, 6.54, 7.282], [2.593, 9.507, 9.58], [5.748, 2.313, 6.332], [9.555, 0.201, 9.671], [0.937, 4.266, 19.379], [6.216, 2.533, 21.315], [7.917, 2.503, 25.002], [7.614, 9.532, 17.594], [7.516, 5.985, 19.779], [4.814, 4.252, 20.883], [4.811, 7.76, 20.852], [6.303, 0.745, 19.465], [3.505, 0.742, 19.238], [2.667, 6.007, 24.996], [10.085, 7.756, 20.853], [10.359, 2.505, 24.945], [2.219, 2.609, 17.491], [7.919, 6.001, 24.997], [2.66, 9.506, 25.0], [10.312, 7.758, 22.988], [9.063, 7.754, 24.575], [0.946, 7.75, 19.328], [6.476, 9.502, 23.475], [8.939, 2.468, 21.027], [9.064, 0.752, 24.577], [0.957, 6.023, 21.301], [7.59, 4.249, 23.186], [6.199, 5.598, 16.619], [7.323, 2.524, 17.518], [3.811, 0.754, 24.575], [5.063, 0.752, 22.99], [7.592, 0.75, 23.189], [2.278, 2.486, 19.569], [5.063, 7.752, 22.988], [3.811, 7.755, 24.572], [3.813, 4.254, 24.577], [10.128, 0.774, 20.837], [6.207, 9.444, 21.314], [2.734, 8.998, 13.583], [1.227, 6.007, 23.469], [7.481, 9.449, 19.615], [8.688, 7.648, 19.344], [6.477, 6.001, 23.474], [7.591, 7.754, 23.187], [5.063, 4.253, 22.992], [10.314, 0.754, 22.989], [0.984, 9.49, 21.286], [10.36, 6.006, 24.942], [2.226, 6.005, 19.66], [6.202, 7.696, 19.354], [0.973, 2.518, 21.303], [2.341, 7.758, 23.181], [2.342, 0.757, 23.184], [3.684, 6.017, 21.116], [6.476, 2.5, 23.475], [7.451, 2.563, 19.59], [1.224, 9.507, 23.47], [4.966, 4.562, 12.963], [4.846, 0.746, 20.851], [10.355, 9.507, 24.944], [1.228, 2.506, 23.472], [2.666, 2.506, 25.001], [1.007, 0.769, 19.389], [8.967, 9.557, 21.007], [8.937, 5.982, 21.213], [6.199, 4.306, 19.414], [5.102, 9.502, 24.943], [9.064, 4.251, 24.572], [5.108, 2.502, 24.949], [5.109, 6.006, 24.948], [7.912, 9.503, 25.008], [2.342, 4.256, 23.186], [3.464, 4.292, 19.311], [10.066, 4.232, 20.864], [10.314, 4.252, 22.987], [2.256, 9.524, 19.586], [6.795, 8.322, 16.319], [5.729, 5.174, 14.696], [5.616, 2.233, 16.555], [0.637, 3.925, 16.912], [3.263, 8.898, 10.897], [3.441, 7.735, 19.25], [1.987, 9.64, 17.413], [4.248, 5.625, 17.188], [0.433, 8.697, 13.403], [9.108, 0.695, 16.981], [0.27, 7.271, 14.89], [1.623, 7.764, 16.595], [3.693, 9.505, 21.062], [8.845, 0.808, 19.087], [0.306, 5.582, 13.817], [8.761, 3.576, 15.867], [8.693, 4.323, 19.29], [6.034, 7.742, 14.558], [6.216, 6.019, 21.354], [2.217, 5.822, 17.424], [2.854, 0.617, 16.348], [3.713, 2.489, 21.067], [5.64, 1.95, 11.578], [4.786, 1.896, 13.37]]}, "run_times": ["melt and quench of 2 cells with the learned potential PET-MAD, 64 runs (168 atoms): 2,185 to 7,542 s each on 4 vCPUs (AMD EPYC, Intel Xeon).", "r²SCAN relaxation, 117 runs (168 atoms): 182 to 1,627 s each on 16 vCPUs (AMD EPYC, Intel Xeon).", "HSE06 single point, 3 runs (168 atoms): 560 to 1,955 s each on 16 vCPUs (AMD EPYC, Intel Xeon)."]}